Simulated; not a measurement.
{"formula": "SrCa7Mn8O21", "space_group": "P1", "property": "orbital make-up of the electronic states", "method": {"name": "r²SCAN+U (U = 1.7 eV on Mn), with Löwdin's projections of the states", "program": "our DFT code", "known_error": "In our tests on eleven compounds of Cr to Ni, VASP's U, which acts on other orbitals than our DFT code's, gave the d states 1 to 9 points more of the valence edge, in one made the lowest empty state another band's, and moved the d states' centre up by up to 0.4 eV and the anion's p down by up to 0.6 in the five where those were compared, while another choice of orbitals often changes a share by 10 to 60% of itself."}, "notes": ["Our DFT code projects the states on free atoms' orbitals, made orthogonal by Löwdin's method, and our own script averages over energy, so counts and shares are approximate.", "A shell's centre is the mean energy of the middle 80% of its filled states, over all its element's atoms, and its marks are the means around their 10% and 90% points. Its count includes its share of the bonds, so a formally empty shell has one too.", "What a shell has below the lowest energy that is counted, as in the 2s bands of N, O and F, is left out, so its count can be short.", "Energies are from the Fermi level, and states are counted down to −12 eV. A shell may have gaps between its marks, so its centre is a mean and needn't be a level. Weight in a distant band can pull a mark far out, and the centre too.", "The U lowers the filled states of the shell that it acts on and raises the empty ones, so these figures depend on its size.", "Densities of states are of both spins, and are converged to about 5%, except beside narrow peaks and in dips. Those at the Fermi level are averaged over about 0.1 eV, so beside a steep edge they take in its tail.", "The rest of the states lies in shells that aren't named, such as most elements' outer s, or in no orbital, as between the atoms. Most metals' empty p shells aren't projected on, so their neighbours' counts and shares take in part of that weight.", "The empty d shells of Sr and Ca are projected on for the shares, and not for the counts.", "The d shells of Sr and Ca are wide enough to take in part of the neighbours' states, so their weight at the Fermi level can be too high.", "The remaining notes are on the crystal's structure and ground state.", "r²SCAN+U can choose the wrong magnetic order, or give one to a crystal that really has none."], "caution": "The crystal's structure or ground state is in some doubt; see the notes after the results.", "structure": {"cell": {"a": 7.513, "b": 7.508, "c": 7.771, "alpha": 89.99, "beta": 86.58, "gamma": 89.75}, "sites": [["Sr", "1a", -0.0028, 0.0006, 0.0042], ["Ca", "1a", 0.0312, 0.9949, 0.5205], ["Ca", "1a", 0.4874, 0.5007, 0.0287], ["Ca", "1a", 0.4854, 0.9728, 0.0181], ["Ca", "1a", 0.486, 0.4902, 0.516], ["Ca", "1a", 0.5004, 0.9635, 0.4942], ["Ca", "1a", 1.0037, 0.507, 1.0093], ["Ca", "1a", 0.9976, 0.5166, 0.5051], ["Mn", "1a", 0.2396, 0.2471, 0.2682], ["Mn", "1a", 0.2551, 0.7402, 0.2664], ["Mn", "1a", 0.2545, 0.7423, 0.7623], ["Mn", "1a", 0.2735, 0.2429, 0.7563], ["Mn", "1a", 0.7283, 0.2489, 0.7633], ["Mn", "1a", 0.7433, 0.7418, 0.2553], ["Mn", "1a", 0.7461, 0.2491, 0.2464], ["Mn", "1a", 0.7602, 0.747, 0.7488], ["O", "1a", 0.0073, 0.6984, 0.7726], ["O", "1a", 0.1904, 0.4992, 0.2379], ["O", "1a", 0.194, 0.2793, 0.5297], ["O", "1a", 0.239, 0.7207, 0.5107], ["O", "1a", 0.2191, 0.9946, 0.7403], ["O", "1a", 0.2999, 0.4938, 0.7924], ["O", "1a", 0.2486, 0.766, 0.0211], ["O", "1a", 0.2758, 0.2182, 0.0054], ["O", "1a", 0.2774, 0.9923, 0.2922], ["O", "1a", 0.4934, 0.2996, 0.2686], ["O", "1a", 0.5008, 0.697, 0.2744], ["O", "1a", 0.5098, 0.7858, 0.7449], ["O", "1a", 0.526, 0.2126, 0.6475], ["O", "1a", 0.6987, 0.9974, 0.228], ["O", "1a", 0.7463, 0.7196, 0.0122], ["O", "1a", 0.7365, 0.4898, 0.6949], ["O", "1a", 0.8058, 0.01, 0.7565], ["O", "1a", 0.8014, 0.4976, 0.2833], ["O", "1a", 0.796, 0.2864, 0.9857], ["O", "1a", 0.8083, 0.7843, 0.4806], ["O", "1a", 0.9879, 0.1895, 0.2816]], "relaxed_in": "r²SCAN+U (U = 1.7 eV on Mn)", "starting_structure": "a calculated one from the Materials Project"}, "values": {"filled_shells": {"Mn 3d": {"electrons_per_atom": 4.9, "centre_eV": -4.39, "lower_mark_eV": -6.3, "upper_mark_eV": -1.6}, "O 2p": {"electrons_per_atom": 5.2, "centre_eV": -3.55, "lower_mark_eV": -5.9, "upper_mark_eV": -1.7}}, "states_at_the_fermi_level_per_eV_per_atom": 0.099, "mean_states_per_eV_per_atom_in_ranges_from_the_fermi_level": {"−1.5 to 0 eV": 0.17, "−0.3 to 0 eV": 0.1, "0 to 0.3 eV": 0.1, "0 to 1.5 eV": 0.089}, "shares_at_the_fermi_level_percent": {"Mn 3d": 48, "O 2p": 43, "Ca 3d": 1, "the rest": 7}, "states_at_the_fermi_level_per_eV_per_atom_of_its_element": {"Sr 4d": 0.016, "Ca 3d": 0.007, "Mn 3d": 0.22, "O 2p": 0.075}}, "ground_state": {"method": "r²SCAN+U", "program": "our DFT code", "energy_above_hull_meV_per_atom": 95, "magnetic_order": "ferromagnetic", "kind_of_order_is_decided_in_this_method": false}, "notes_on_the_results": {"notes": ["Within 1.5 eV of the Fermi level the density of states, per eV and atom and averaged over about 0.1 eV, is highest (0.65) at the lower end of that range. Within 1.5 eV of the Fermi level it is lowest (0.048) at +1.25 eV.", "The remaining notes are on the crystal's structure and ground state.", "The magnetic order is undecided, since the lowest states are too close to rank with confidence.", "The electrons with a U may settle in several states, and this is the lowest that a search found in this cell.", "The crystal comes out as a metal with its U, which suits insulators: a U favours moments, and an order of charges or orbitals that would open a gap can be missed."]}, "run_times": {"this_property": ["Our DFT code, r²SCAN+U single point with density of states, 2 runs (37 atoms, 5×5×5 k-mesh, 9×9×9 k-mesh for the density of states, spin-polarised): 15 to 46 min each on 16 vCPUs.", "Of these, the runs added for the analysis of the shells (methods run: r²SCAN+U) used 4.0 vCPU-hours.", "Of these, the runs added for the analysis of the Fermi level (methods run: r²SCAN+U) used 12 vCPU-hours.", "A calculation may also rest on runs that weren't added for it."]}}